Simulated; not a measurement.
{"formula": "Fe8Al2Si", "space_group": "C2/m", "property": "magnetic ground state among collinear orders", "method": {"name": "r²SCAN", "program": "dft", "known_error": "On metals of V to Ni other than oxides and halides in our tests, it told rightly whether a magnet has a net moment or is an antiferromagnet in 82 of 96, made strong magnets' net moments 14% too large on average, and gave moments to 13 of 22 that have no magnetic order. Its competing phases and elements may have used one too. Put on one zero, their energies agreed within 0.13 meV per atom in nine of ten, but about one magnetic run in fifty ended in another state."}, "notes": ["The moments are spins alone, and a site's is that within a sphere whose radius is about 0.4 of its atom's shortest bond.", "A label such as Fe1 counts that element's sites, in the structure's order.", "Moments that are too large can reverse the polarisation's sign, as they do in iron.", "r²SCAN puts the magnetic metals Cr, Fe and Co too low in energy beside many of their compounds, so one that has been made can seem unstable, most of all where that element is among its competing phases.", "In our tests r²SCAN made most magnetic metals' net moments too large, a few by over half. A weak moment can be several times too large, and even a large one may not be real."], "caution": "Some of these results are doubtful; see the notes after them.", "values": {"magnetic_order": "ferromagnetic", "kind_of_order_is_decided_in_this_method": true, "net_moment_μB_per_formula_unit": 19.64, "magnetisation_T": 1.74, "site_moments_μB": {"Fe1": 2.52, "Fe2": 2.68, "Fe3": 2.51, "Fe4": 2.66, "Al": -0.11, "Si": -0.1}, "spin_polarisation_at_fermi_level_percent": -37, "list_of_orders": [{"order": "parallel spins", "energy_meV_per_magnetic_atom": 0}, {"order": "spins opposed in half of the Fe3–Fe4 pairs at 2.41 Å, none of the Fe1–Fe4 pairs at 2.44 Å and none of the Fe4–Fe4 pairs at 2.54 Å", "energy_meV_per_magnetic_atom": 48}, {"order": "spins opposed in none of the Fe3–Fe4 pairs at 2.41 Å, half of the Fe1–Fe4 pairs at 2.44 Å and all of the Fe4–Fe4 pairs at 2.54 Å", "energy_meV_per_magnetic_atom": 82}, {"order": "spins opposed in all of the Fe3–Fe4 pairs at 2.41 Å, none of the Fe1–Fe4 pairs at 2.44 Å and none of the Fe4–Fe4 pairs at 2.54 Å", "energy_meV_per_magnetic_atom": 141}]}, "structure": {"cell": {"a": 11.955, "b": 4.052, "c": 6.144, "beta": 117.67}, "sites": [["Fe", "4i", 0.0858, 0, 0.4488], ["Fe", "4i", 0.1803, 0, 0.8983], ["Fe", "4i", 0.3632, 0, 0.8289], ["Fe", "4i", 0.4638, 0, 0.2704], ["Al", "4i", 0.2807, 0, 0.3632], ["Si", "2a", 0, 0, 0]], "relaxed_in": "r²SCAN", "starting_structure": "a calculated one from the Alexandria database"}, "ground_state": {"method": "r²SCAN", "program": "dft", "energy_above_hull_meV_per_atom": 41}, "notes_on_the_results": {"notes": ["By their coarse meshes of k-points, the list's energies can be several meV off.", "The polarisation is averaged over about 0.1 eV, and is negative since it favours the minority spin.", "This is the lowest state found from 43 collinear starts. The list's distances and energies, per Fe, are from rougher runs with fewer k-points, on the structure relaxed from parallel spins. With the two compared states relaxed and with the full k-points, the best other state lies 43 meV per Fe higher. The list leaves out further states, from +90 up."]}}